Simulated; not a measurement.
{"series": "Capture at the (-2/-3) level of C on a cation's site, in several hosts", "what_changes": "the host", "about": "These values are gathered from the members' own records, and the series may have further members that aren't given here. A pair of members is compared in the methods that have both. The methods disagree on it if two put it in opposite orders, each by more than any stated margin, and it's otherwise too close to tell if one is within that margin. Signs are counted likewise. A percentage is null where the mean size is within the margin. Agreement between methods doesn't show that they're right.", "quantities": [{"quantity": "the level above the valence band, in eV", "methods_and_checks": ["DFT, in supercells of 120 to 224 sites, with the screened hybrid HSE06, r²SCAN with 1/ε∞ of exact exchange (DD-r²SCAN), the middle-range hybrid HISS and plain r²SCAN. Each has its own band edges and its own curves, along the line between the two charges' minima. A small v is a vacancy. HSE06's levels passed their lab check, missing 55 measured ones, mostly in Si, Ge and GaN, by 0.13 eV on average (10% of the gap), while HISS's and r²SCAN's failed it. HSE06's differences within a host missed by 0.14 eV, nearly their own mean size, its only three in oxides were about 0.4 eV too shallow, and no gate oxide or silicon nitride was checked."], "members": [{"member": "C_Si in β-Si₃N₄", "note": "-3 is never the stable charge. Its own record has further notes.", "HSE06": 5.38, "DD-r²SCAN": 5.8, "HISS": 5.88, "r²SCAN": 4.62}, {"member": "C_Al in α-Al₂O₃", "note": "-2 is never the stable charge. Its own record has further notes.", "HSE06": 5.94, "DD-r²SCAN": 6.91, "HISS": 6.58, "r²SCAN": 5.13}], "agreement": {"margin": 0.03, "all methods": {"on_each_member's_sign": {"agree": 2, "disagree": 0}, "on_each_pair's_order": {"agree": 1, "disagree": 0}}, "DD-r²SCAN against HSE06": {"on_each_member's_sign": {"agree": 2, "disagree": 0}, "on_each_pair's_order": {"agree": 1, "disagree": 0}, "mean_difference": 0.695, "mean_absolute_difference_as_percent_of_the_mean_size": 12.3, "mean_absolute_difference_in_changes_between_members_as_percent_of_their_mean_size": 98.2}, "HISS against HSE06": {"on_each_member's_sign": {"agree": 2, "disagree": 0}, "on_each_pair's_order": {"agree": 1, "disagree": 0}, "mean_difference": 0.57, "mean_absolute_difference_as_percent_of_the_mean_size": 10.1, "mean_absolute_difference_in_changes_between_members_as_percent_of_their_mean_size": 25.0}, "r²SCAN against HSE06": {"on_each_member's_sign": {"agree": 2, "disagree": 0}, "on_each_pair's_order": {"agree": 1, "disagree": 0}, "mean_difference": -0.785, "mean_absolute_difference_as_percent_of_the_mean_size": 13.9, "mean_absolute_difference_in_changes_between_members_as_percent_of_their_mean_size": 8.9}}}, {"quantity": "the mean of the two charges' relaxation energies, in eV", "methods_and_checks": ["DFT, in supercells of 120 to 224 sites, with the screened hybrid HSE06, r²SCAN with 1/ε∞ of exact exchange (DD-r²SCAN), the middle-range hybrid HISS and plain r²SCAN. Each has its own band edges and its own curves, along the line between the two charges' minima. A small v is a vacancy. These missed their lab check: 20 in HSE06, mostly in GaN, were too large by 0.17 eV on average (53% of their mean), as an offset and not a factor, though changes within a host were good to 28%."], "members": [{"member": "C_Si in β-Si₃N₄", "note": "-3 is never the stable charge. Its own record has further notes. HSE06's, DD-r²SCAN's, HISS's and r²SCAN's rest on an extended curve.", "HSE06": 2.29, "r²SCAN": 2.1}, {"member": "C_Al in α-Al₂O₃", "note": "-2 is never the stable charge. Its own record has further notes.", "HSE06": 1.71, "DD-r²SCAN": 1.83, "HISS": 1.85, "r²SCAN": 1.6}]}, {"quantity": "the classical barrier to capturing an electron, in eV, where the level is in the gap and the curves give one under 2.5", "methods_and_checks": ["DFT, in supercells of 120 to 224 sites, with the screened hybrid HSE06, r²SCAN with 1/ε∞ of exact exchange (DD-r²SCAN), the middle-range hybrid HISS and plain r²SCAN. Each has its own band edges and its own curves, along the line between the two charges' minima. A small v is a vacancy. These missed their lab check: half of 16 in HSE06 were 0.12 to 2.3 eV where the measured activation energy is under 0.09, so a high one doesn't show that the real capture is slow."], "members": [{"member": "C_Si in β-Si₃N₄", "note": "-3 is never the stable charge. Its own record has further notes. DD-r²SCAN's rests on an extended curve."}, {"member": "C_Al in α-Al₂O₃", "note": "-2 is never the stable charge. Its own record has further notes.", "HSE06": 0.02, "r²SCAN": 0.01}]}]}